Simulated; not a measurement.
{"formula": "CrS6F2", "space_group": "C2/m", "property": "relaxed structure and formation energy", "method": {"name": "r²SCAN+rVV10", "program": "dft", "known_error": "On layered crystals in our tests, it missed measured formation enthalpies by 0.08 eV per atom and volumes by 1.9% on average. Its competing phases and elements may have used any of our builds. Put on one zero, their energies agreed within 0.13 meV per atom in nine of ten, but about one magnetic run in fifty ended in another state."}, "notes": ["A learned potential took the relaxation's first steps, and DFT finished it. No distortion of lower symmetry was looked for, except any that an order of spins or orbitals brings, so the crystal may be unstable against one.", "The hull is built from a list of measured and predicted phases of these elements, in the same method. Most of those were relaxed by a learned potential and then loosely by DFT, which in a few left the potential's cell as it was.", "In our tests the cohesive energies of 22 transition metals missed by 0.4 eV per atom on average, and a compound carries its elements' errors in proportion.", "A label such as S1 counts that element's sites, in the structure's order.", "Our list of phases has no other structure of this formula, so none was compared.", "Its gap is called direct or indirect in the zone of the magnetic cell, which is twice as large as the crystal's primitive cell and folds its bands.", "Without a U, the gap in r²SCAN+rVV10 of a compound with moments on an open d shell can be several times too narrow.", "r²SCAN+rVV10 can choose the wrong magnetic order, or give one to a crystal that really has none."], "values": {"formation_energy_eV_per_atom": -0.712, "energy_above_hull_meV_per_atom": 314, "cohesive_energy_eV_per_atom": 3.38, "band_gap_eV": 0.87, "gap_is_direct": false, "least_direct_gap_eV": 0.88, "density_g_per_cm3": 2.81, "volume_Å3_per_atom": 18.52, "magnetic_order": "antiferromagnetic", "kind_of_order_is_decided_in_this_method": true, "net_moment_μB_per_formula_unit": 0.0, "dimensions_of_bonding": 2, "is_polar": false, "nearest_neighbours_Å": {"S–S": 2.05, "Cr–F": 2.08}, "neighbours": {"Cr": "4 F at 2.08 Å and 2 S at 2.73 Å [CrF₄S₂ octahedron, angles 69 to 111°]", "S1": "2 S at 2.08 Å (104° apart) and 1 Cr at 2.73 Å", "S2": "2 S at 2.05 and 2.08 Å (104° apart)", "F": "2 Cr at 2.08 Å (111° apart)"}, "shortest_distances_of_other_pairs_Å": {"Cr–Cr": 3.44}, "lowest_mixture_of_other_formulas": [{"formula": "S", "share_of_atoms": 0.611}, {"formula": "CrF3", "space_group": "R-3c", "share_of_atoms": 0.296, "formation_energy_eV_per_atom": -3.133, "structure_is_from": "the Materials Project"}, {"formula": "Cr2S3", "space_group": "R-3", "share_of_atoms": 0.093, "formation_energy_eV_per_atom": -1.059, "structure_is_from": "the Materials Project"}], "energy_above_that_mixture_meV_per_atom": 314}, "structure": {"cell": {"a": 9.183, "b": 10.55, "c": 3.444, "beta": 87.29}, "sites": [["Cr", "2a", 0, 0, 0], ["S", "4i", 0.2965, 0, 0.8929], ["S", "8j", 0.1022, 0.3439, 0.8658], ["F", "4h", 0, 0.1114, 0.5]], "relaxed_in": "r²SCAN+rVV10", "before_relaxation": {"source": "a calculated one from the Alexandria database", "space_group": "C2/m", "cell": {"a": 9.543, "b": 11.446, "c": 3.505, "beta": 91.17}, "sites": [["Cr", "2a", 0, 0, 0], ["S", "4i", 0.3048, 0, 0.8603], ["S", "8j", 0.0987, 0.3558, 0.8851], ["F", "4h", 0, 0.1065, 0.5]]}}, "notes_on_the_results": {"notes": ["Through its 2 S and 4 F, Cr shares edges with 2 Cr.", "The strongest bonds, judged by their lengths, form layers, and the shortest contact between those is S–F at 2.93 Å.", "The formation energy is relative to antiferromagnetic bcc Cr, orthorhombic S₈ and F₂ molecules."]}, "run_times": {"relaxation_and_ground_state": ["The learned potential PET-OMat, first guess at the structure, which DFT may not use (9 atoms): 11 s on 4 vCPUs (Intel Xeon).", "r²SCAN+rVV10 single point, 3 runs (9 atoms, spin-polarised): from 12 s (108 k-points, light settings) to 15 s (48 k-points) on 4 vCPUs (AMD EPYC), summing to 40 s.", "r²SCAN+rVV10 single point, 19 runs (spin-polarised): from 5 s (9 atoms, 144 k-points, light settings) to 13 s (36 atoms, 49 k-points, light settings) on 16 vCPUs (AMD EPYC), summing to 2.9 min.", "r²SCAN+rVV10 relaxation, 5 runs (spin-polarised): from 11 s (9 atoms, 135 k-points, 2 steps) to 22 s (9 atoms, 112 k-points, 11 steps) on 16 vCPUs (AMD EPYC), summing to 77 s.", "r²SCAN+rVV10 single point with band energies, 2 runs (18 atoms, 120 k-points, spin-polarised): 15 s (bands at 38 k-points) and 27 s (bands at 129 k-points) on 16 vCPUs (AMD EPYC).", "Together these used 82 vCPU-minutes."]}}